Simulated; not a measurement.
{"formula": "Co4IrGa5", "space_group": "P4/mmm", "property": "electric field gradients and quadrupole couplings", "method": {"name": "r²SCAN", "program": "dft", "known_error": "These runs use the DFT code's usual PAW data, as the ground state did."}, "notes": ["The gradients are for atoms at rest. Vzz is the tensor's principal value of largest size. A coupling is the size of eQVzz/h, for the isotope's tabulated quadrupole moment Q (Stone, IAEA, INDC(NDS)-0833, 2021). A site's number counts its element's sites in the structure's order.", "Spin–orbit coupling is left out, which can move the gradients at and beside Ir. In our tests it moved some heavy elements' by next to nothing, and Bi's in Bi₂Se₃ by over half.", "The gradients are those of the magnetic state, whose order, uneven filling of the orbitals or slight distortion can give a site a gradient or an asymmetry that the structure's symmetry forbids. Where it makes a site's atoms differ, the largest is given. An NQR line leaves out the hyperfine field of that order, which would split it.", "The remaining notes are on the crystal's structure and ground state.", "r²SCAN puts the magnetic metals Cr, Fe and Co too low in energy beside many of their compounds, so one that has been made can seem unstable, most of all where that element is among its competing phases.", "r²SCAN can give a metal moments that are too large, or that the real one lacks, and can choose the wrong order."], "caution": "Some of these results are doubtful; see the notes after them.", "values": {"sites": {"Co1": {"Vzz_1e21_V_per_m2": -1.05, "asymmetry": 0.0, "isotope": "59Co", "quadrupole_coupling_size_MHz": 10.7, "highest_NQR_line_MHz": 2.3}, "Co2": {"Vzz_1e21_V_per_m2": -2.72, "asymmetry": 0.0, "isotope": "59Co", "quadrupole_coupling_size_MHz": 27.6, "highest_NQR_line_MHz": 5.92}, "Ir": {"Vzz_1e21_V_per_m2": 3.77, "asymmetry": 0.0, "Vzz_axis": "along c", "isotope": "191Ir", "quadrupole_coupling_size_MHz": 74.3, "highest_NQR_line_MHz": 37.2}, "Ga1": {"Vzz_1e21_V_per_m2": 0.82, "asymmetry": 0.0, "isotope": "69Ga", "quadrupole_coupling_size_MHz": 3.4, "highest_NQR_line_MHz": 1.7}, "Ga2": {"Vzz_1e21_V_per_m2": -0.2, "asymmetry": 0.0, "isotope": "69Ga", "quadrupole_coupling_size_MHz": 0.842, "highest_NQR_line_MHz": 0.421}, "Ga3": {"Vzz_1e21_V_per_m2": 0.82, "asymmetry": 0.0, "isotope": "69Ga", "quadrupole_coupling_size_MHz": 3.41, "highest_NQR_line_MHz": 1.71}}}, "structure": {"cell": {"a": 2.922, "c": 14.192}, "sites": [["Co", "2g", 0, 0, 0.2071], ["Co", "2g", 0, 0, 0.4023], ["Ir", "1a", 0, 0, 0], ["Ga", "1d", 0.5, 0.5, 0.5], ["Ga", "2h", 0.5, 0.5, 0.1116], ["Ga", "2h", 0.5, 0.5, 0.3051]], "relaxed_in": "r²SCAN", "starting_structure": "a calculated one from the Alexandria database"}, "ground_state": {"method": "r²SCAN", "program": "dft", "energy_above_hull_meV_per_atom": 26, "magnetic_order": "antiferromagnetic"}, "notes_on_the_results": {"notes": ["At Ir, a coarser mesh of k-points changes the gradient by 10%.", "By Löwdin's projections in the DFT code, Ir's d orbitals hold 8.14 electrons, and dxy + dx²−y² − (dxz + dyz)/2 − dz² is −0.01, with z along the axis of Vzz. These counts move charge from anions to cations, so they compare only between sites with like neighbours, and to about 0.03 electron. A positive imbalance makes Vzz more positive, but uneven p orbitals, which aren't counted, often outweigh it.", "The gradient at Ir is less sure than the known error says.", "At Co1, Co2, Ga1, Ga2 and Ga3, a coarser mesh of k-points may change the gradient by up to a quarter, or by 0.04 × 10²¹ V/m² where it is small."]}, "run_times": {"this_property": ["r²SCAN single point with electric field gradients (10 atoms, 3,136 k-points, spin-polarised): 91 s on 16 vCPUs (Intel Xeon).", "r²SCAN single point with electric field gradients on a coarser k-mesh as a check (10 atoms, 1,452 k-points, spin-polarised): 2.6 min on 4 vCPUs (Intel Xeon).", "r²SCAN single point (10 atoms, 864 k-points, spin-polarised): 69 s on 16 vCPUs (AMD EPYC).", "Together these used 53 vCPU-minutes."]}}